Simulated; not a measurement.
{"fragment": "Si2Cl6", "formula": "Si2Cl6", "covered_by": "I*, 8 in the cell, or 5.2 a nm²", "face": "TaSi₂(10-12)", "about": "Part of a network of reactions for the thermal atomic layer deposition of TaSi2 on itself. The slab was cut from the crystal at rev-vdW-DF2's lattice (a = 4.800, c = 6.586 Å), and is 7.6 Å thick, with its lowest 52% of atoms held and Si outermost. In rev-vdW-DF2 it had the lowest surface energy of 24 endings of 6 low-index faces that aren't polar, each in its smallest cell, at chemical potentials midway between those of the film's equilibria with its two neighbouring solids. In rev-vdW-DF2's tests of this slab with Cl, CO and an adatom, a finer k-mesh than the energies' moved an energy of adsorption by up to 0.009 eV (0.6%), a wider cell (where the site was the same) by 0.01 eV (0.7%), and more held layers by 0.06 eV (3.8%), where the percentages are of those energies' mean size.", "method": "Plane-wave PAW DFT in our DFT code. rev-vdW-DF2 made the structures and vibrations, from starts that learned potentials proposed, and r²SCAN+rVV10, optB88-vdW and RPBE are single points on those structures. optB88-vdW is close kin to rev-vdW-DF2, so their agreement shows little. RPBE has no dispersion, so it binds large fragments too weakly, to the slab and to each other. A star marks what is adsorbed. Energies are electronic, with no zero-point energy unless they say so. PET-MAD ran with D3 dispersion. The slab is Ta27Si60, with its lowest 45 atoms held, in a cell of 1.53 nm² by 27.5 Å, with a dipole correction. Its k-mesh is 2×2 shifted for structures and 3×3 shifted for energies, which are extrapolated from a Gaussian smearing of 0.2 eV. Each energy had a search for lower electronic states. rev-vdW-DF2's also tested for a magnet, and the other methods have spin only where it found one. In a bond or a structure the slab's atoms are marked (s) and the layer's (l), and z is from the slab's highest atom under the layer alone. Atoms count as bonded within 1.22 times the sum of their covalent radii plus 0.1 Å, and hollows of different stacking aren't told apart. Wavenumbers are with the slab held still, so by the reduced mass the stretch of a bond to one of its atoms is too low, by up to about half where that atom is much the lighter. The layer is held still too, so the stretch of a heavy atom's bond to one of its light atoms can be several times too low. The layer's copies are spectators, and whatever the equation names is added to them. Every structure has that same count, which stay whole on the slab but are arranged anew, and its energy is taken against the layer alone, as its own search arranged it, which needn't be the lowest way. What is added can squeeze the spectators into the rest of a small cell, which can cost more than on a wide face at this coverage. Only a metal atom that is added, bare or in a complex, may bond to spectators, and not if one of its ligands is their like. Any other bond to one counts as another species, and so as another step. Whether such a layer would form, or last at a process's temperature, isn't tested here.", "the_layer_alone_in_rev-vdW-DF2": {"copies_by_their_bonds": {"I to 1 Si and 1 Ta": 6, "I to 1 Si": 2}}, "known_errors": ["Against 9 binding energies of H, O and small molecules on Ru, Rh and Ir, derived from measurements, the mean absolute error was 0.33 eV (29% of the mean size) in rev-vdW-DF2, 0.49 (43%) in r²SCAN+rVV10, 0.33 (29%) in optB88-vdW and 0.29 (25%) in RPBE. In rev-vdW-DF2, all of them were too strong. RPBE's error is mostly that of NH₃ and two alkanes, which it binds too weakly or not at all. In rev-vdW-DF2, 7 differences between them of over 0.2 eV (0.61 on average) were 25% off, and 100% had the right sign. So rev-vdW-DF2 missed our pass mark (0.2 eV and 25%, with differences under 50% off and 85% right in sign). Trends between faces are barely tested. No measured case had a halogen, a precursor or a large ligand, or was on Mo or a compound.", "That check is of clean faces. Among spectators only two values were checked, water's binding among O on Ru and CO's barrier to burning among O on Rh (with 0.44 of a layer, against the measured 0.5), and the mean absolute error was 0.18 eV (20% of the mean size) in rev-vdW-DF2, 0.33 (37%) in r²SCAN+rVV10, 0.18 (21%) in optB88-vdW and 0.27 (30%) in RPBE. These are too few for a pass.", "A lower arrangement may exist. A fragment that is no step's reactant has seldom had such a start.", "Of 161 random states and tops on covered faces, a search twice as long from another seed found one lower by over 0.1 eV for 29 (18%), by 1.12 eV at most, and only a higher one for 25. It found one for 1 of the 2 that had none.", "In 14 random cases with no spin in the narrower cells, VASP's r²SCAN+rVV10 gave the saddles' heights over their two ends within 0.008 eV of this program's on average (1.0% of their mean size), and 0.04 eV at worst."], "search": "The learned potential PET-MAD relaxed 56 starts, and then 32 changes to the lowest. The starts brought the free molecule down onto the layer or into a hole in it, or took its poses from the clean face, so a lower form may lie behind a barrier. Another learned potential relaxed the lowest again. DFT relaxed 6 of the proposed structures.", "reaction": "Si2Cl6(g) → Si2Cl6*", "its_energy_eV": {"covered": {"rev-vdW-DF2": -0.57, "r²SCAN+rVV10": -0.6, "optB88-vdW": -0.77, "RPBE": 0.35, "range": "1.12 eV, 196% of their mean size (0.20 eV without RPBE)", "signs": "differ, but only by RPBE's"}, "clean": {"rev-vdW-DF2": -0.52, "r²SCAN+rVV10": -0.54, "optB88-vdW": -0.67, "RPBE": 0.42}}, "rise_from_the_clean_face_eV": {"rev-vdW-DF2": -0.05, "r²SCAN+rVV10": -0.06, "optB88-vdW": -0.1, "RPBE": -0.07, "range": "0.05 eV, of values near zero (0.05 eV without RPBE)", "signs": "agree"}, "in_rev-vdW-DF2": {"bonded": "no bond to the slab", "bonded_on_the_clean_face": "no bond to the slab", "bonds_to_the_slab_Å": "none, and the nearest contact is 3.14 Å", "own_bonds_Å": {"Cl1–Si2": 2.05, "Si2–Cl3": 2.05, "Si2–Cl4": 2.05, "Si2–Si5": 2.35, "Si5–Cl6": 2.06, "Si5–Cl7": 2.04, "Si5–Cl8": 2.04}, "bader_charge_e": -0.04, "bader_charges_e": {"Cl1": -0.72, "Si2": 2.15, "Cl3": -0.72, "Cl4": -0.72, "Si5": 2.14, "Cl6": -0.74, "Cl7": -0.72, "Cl8": -0.72}, "work_function_eV": {"the_layer_alone": 4.65, "with_it": 4.54}, "wavenumbers_cm-1": "6 13 19 21 28 30 36 61 70 115 117 125 162 165 196 199 226 330 431 552 564 573 580 592", "to_the_nearest_spectators_Å": ["Cl6–I(l) 3.86", "Cl4–I(l) 3.93", "Cl4–I(l) 4.06"], "structure_Å": "Cl1 0.00 0.00 5.13; Si2 -0.35 1.95 5.67; Cl3 -0.63 2.07 7.69; Cl4 1.25 3.10 5.12; Si5 -2.27 2.69 4.54; Cl6 -2.15 1.94 2.62; Cl7 -2.35 4.73 4.47; Cl8 -3.96 1.95 5.43; I(l) -1.42 -1.65 1.40; I(l) 1.77 1.92 1.41; I(l) 1.13 6.16 2.44"}, "run_times": ["a search for a fragment's layers with the learned potential PET-MAD (103 atoms): 1,424 s on 16 vCPUs (AMD EPYC).", "anneals by molecular dynamics, and relaxations with a learned potential, and not DFT (95 atoms): 89 s on one shared H100.", "relaxations with a learned potential, and not DFT, 2 runs (95 to 103 atoms): 1 s each on one shared H100.", "rev-vdW-DF2 relaxation of a slab in our DFT code, 10 runs (95 to 103 atoms): 103 to 905 s each on 16 vCPUs (AMD EPYC, Intel Xeon).", "rev-vdW-DF2 single point on a slab in our DFT code, with a search for lower electronic states, 4 runs (95 to 103 atoms): 38 to 611 s each on 16 vCPUs (AMD EPYC, Intel Xeon).", "a search for a fragment's poses with the learned potential PET-MAD (95 atoms): 950 s on 16 vCPUs (AMD EPYC).", "a search for a fragment's poses among spectators with the learned potential PET-MAD (103 atoms): 416 s on 16 vCPUs (Intel Xeon).", "r²SCAN+rVV10 single point on a slab in our DFT code, with a search for lower electronic states, 2 runs (95 to 103 atoms): 271 to 645 s each on 16 vCPUs (AMD EPYC, Intel Xeon).", "optB88-vdW single point on a slab in our DFT code, with a search for lower electronic states, 2 runs (95 to 103 atoms): 140 to 219 s each on 16 vCPUs (Intel Xeon).", "RPBE single point on a slab in our DFT code, with a search for lower electronic states, 2 runs (95 to 103 atoms): 60 to 115 s each on 16 vCPUs (AMD EPYC).", "rev-vdW-DF2 force constants of an adsorbate by finite differences in our DFT code, 2 runs (103 atoms): 1,192 to 1,336 s each on 16 vCPUs (Intel Xeon)."]}